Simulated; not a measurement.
{"formula": "Cu2RhTeO6", "space_group": "P-1", "property": "Bader charges", "method": {"name": "r²SCAN+U (U = 3 eV on Cu), with Bader's analysis of the density", "program": "our DFT code", "known_error": "In our tests on over 100 crystals, our DFT code's and VASP's mean charges of an element differed by 0.01 e in the median, and by about 0.3 e at most, in perchlorates, where our DFT code's match a calculation with all the electrons."}, "notes": ["Sites are numbered by element in the order of the structure's list, and are given only where an element's atoms differ by 0.05 e or more.", "A Bader charge is not an oxidation state: in a salt it's usually smaller, and in an alloy it also counts how the atoms share the space.", "Our own script averages the atoms' charges, and gives any maximum of the density on a bond between two like atoms of a non-metal or metalloid to those atoms.", "The values leave out spin–orbit coupling.", "The remaining notes are on the crystal's structure and ground state.", "In our tests on ten oxides and oxychlorides of divalent Cu, the gap in r²SCAN with a U missed measured ones by 0.4 eV on average, and was from 1.0 too narrow to 0.4 too wide.", "r²SCAN+U can choose the wrong magnetic order, or give one to a crystal that really has none.", "Where Cu is beyond divalent, the gap and the moments can be false: r²SCAN with a U gave both to LaCuO₃, whose films are paramagnetic metals (Wang et al., arXiv:2504.07369, 2025)."], "caution": "The crystal's structure or ground state is in some doubt; see the notes after the results.", "values": {"mean_charges_e": {"Cu": 0.98, "Rh": 1.41, "Te": 3.2, "O": -1.1}, "charges_of_unlike_sites_e": {"Cu1": 0.9, "Cu2": 1.06, "O1": -1.07, "O2": -1.06, "O3": -1.17, "O4": -1.17, "O5": -1.05, "O6": -1.05}, "mean_basin_volumes_Å3": {"Cu": 12.3, "Rh": 12.1, "Te": 9.6, "O": 12.9}}, "structure": {"cell": {"a": 5.375, "b": 7.007, "c": 7.411, "alpha": 75.64, "beta": 71.69, "gamma": 70.67}, "sites": [["Cu", "2i", 0.1225, 0.1923, 0.3561], ["Cu", "2i", 0.307, 0.6969, 0.7533], ["Rh", "2i", 0.2461, 0.0951, 0.9133], ["Te", "2i", 0.2678, 0.7072, 0.2541], ["O", "2i", 0.1225, 0.1678, 0.6697], ["O", "2i", 0.1661, 0.8125, 0.9862], ["O", "2i", 0.2499, 0.6971, 0.5158], ["O", "2i", 0.2995, 0.4316, 0.2605], ["O", "2i", 0.3436, 0.0028, 0.1773], ["O", "2i", 0.3441, 0.3565, 0.8534]], "relaxed_in": "r²SCAN+U (U = 3 eV on Cu)", "starting_structure": "a calculated one from the Alexandria database"}, "ground_state": {"method": "r²SCAN+U", "program": "our DFT code", "energy_above_hull_meV_per_atom": 111, "magnetic_order": "ferromagnetic", "kind_of_order_is_decided_in_this_method": false}, "notes_on_the_results": {"notes": ["The remaining notes are on the crystal's structure and ground state.", "The crystal's relaxation began in space group C2/c with 20 atoms in the primitive cell, and didn't keep that symmetry.", "The magnetic order is undecided, since the lowest states are too close to rank with confidence.", "The gap depends on the order: in r²SCAN+U and on the same k-points, another state, with opposed spins and no net moment, has a gap that is 0.22 eV wider."]}, "run_times": {"this_property": ["Our DFT code, r²SCAN+U single point with Bader charges (40 atoms, 180 k-points, spin-polarised): 16 min on 16 vCPUs (AMD EPYC)."]}}